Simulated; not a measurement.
{"formula": "Ba4PtO6", "space_group": "R-3c", "property": "surface energy and band edges", "of": {"face": "(0 1 -1 2)", "termination": "half a plane of Ba, with O at 0.81 Å beneath it as cut"}, "method": {"name": "r²SCAN on a slab, with HSE06 for the band edges that are marked so", "program": "dft", "known_error": "In our tests on ten faces, ionisation energies were on average 0.4 eV off in HSE06 and 0.8 in r²SCAN, and up to 1.1 and 1.7 too low (MgO), and seven faces' affinities 0.3 and 0.4 eV off on average, and up to 0.9 and 1.2; the surface energy is untested."}, "notes": ["The cut leaves half of one plane on each side, and a face that ends in a whole plane can have very different values.", "The cut breaks 24.2 Ba–O (2.62 to 2.87 Å) bonds per nm², for the two new faces together.", "The slab is bare and stoichiometric. A learned potential (PET-OMat) chose its cut and starting positions, from which r²SCAN relaxed it, with its middle held. A reconstruction may have been missed.", "The values leave out spin–orbit coupling.", "The remaining notes are on the crystal's structure and ground state.", "In our tests on compounds of Rh, Ir, Pd, Pt or Au with oxygen or a halogen, the gap in r²SCAN was typically 30 to 50% narrower than HSE06's, which may itself be too wide."], "caution": "Some of these results are doubtful; see the notes after them.", "structure": {"cell": {"a": 10.244, "c": 12.706}, "sites": [["Ba", "6a", 0, 0, 0.25], ["Ba", "18e", 0.3689, 0, 0.25], ["Pt", "6b", 0, 0, 0], ["O", "36f", 0.0217, 0.1769, 0.4057]], "relaxed_in": "r²SCAN", "starting_structure": "a measured one from the Crystallography Open Database", "slab": {"atoms": 66, "thickness_A": 15.5, "surface_cell": {"a": 7.27, "b": 10.24, "gamma": 90.0}}}, "values": {"surface_energy_J_per_m2": 0.91, "ionisation_energy_eV": 1.45, "electron_affinity_eV": -0.76, "ionisation_energy_hse06_eV": 2.08, "electron_affinity_hse06_eV": -1.31, "tensile_surface_stress_averaged_over_directions_N_per_m": 0.8, "outer_atoms_move_out_from_slab_middle_A": {"Ba": {"least": -0.25, "greatest": 0.04}}}, "ground_state": {"method": "r²SCAN", "program": "dft", "energy_above_hull_meV_per_atom": 0, "magnetic_order": "none"}, "notes_on_the_results": {"notes": ["The ionisation energy lies outside the usual range, so it may be wrong.", "The slab's lowest empty level lies 1.4 eV below the crystal's conduction band. It isn't counted as a state of the face, since it is bound by under 0.7 eV, if at all, and so probably spreads into the vacuum.", "Another cut of this face gives 0.88 J/m², as the mean of its two sides."]}, "run_times": {"this_property": ["The learned potential PET-OMat, first guess at the structure, which DFT may not use (22 atoms): 7 s on 4 vCPUs (Intel Xeon).", "The learned potential PET-OMat, screening and relaxations of candidate slabs, 3 runs (at most 128 atoms): from 2.1 min (1 face) to 8.4 min (12 faces) on 16 vCPUs (AMD EPYC), summing to 13 min.", "r²SCAN relaxation in a fixed cell (44 atoms, 6 k-points, cell with vacuum, 4 steps): 14 s on 16 vCPUs (AMD EPYC).", "r²SCAN single point (44 atoms, 6 k-points, cell with vacuum): 10 s on 16 vCPUs (AMD EPYC).", "r²SCAN single point, 2 runs (22 atoms): 10 s (30 k-points) and 27 s (84 k-points) on 4 vCPUs (AMD EPYC).", "r²SCAN relaxation in a fixed cell, 8 runs (cell with vacuum): from 16 s (66 atoms, 6 k-points, 6 steps) to 2.9 min (88 atoms, 6 k-points, 13 steps) on 16 vCPUs, summing to 11 min.", "r²SCAN single point, 14 runs: from 14 s (44 atoms, 9 k-points, cell with vacuum) to 2.9 min (66 atoms, 12 k-points, cell with vacuum) on 16 vCPUs, summing to 13 min.", "r²SCAN single point, 4 runs: from 15 s (22 atoms, 80 k-points) to 30 s (22 atoms, 30 k-points) on 4 vCPUs, summing to 89 s.", "r²SCAN single point with band energies, 4 runs (66 atoms, cell with vacuum): from 66 s (6 k-points, bands at 17 k-points) to 2.8 min (16 k-points, bands at 20 k-points) on 16 vCPUs (Intel Xeon), summing to 7.4 min.", "r²SCAN single point with band energies, 2 runs (22 atoms, bands at 1 k-point): 16 s (3×3×3 k-mesh) and 20 s (32 k-points) on 4 vCPUs (Intel Xeon).", "HSE06 single point with band energies (22 atoms, 32 k-points, bands at 2 k-points): 28 s on 16 vCPUs (AMD EPYC).", "HSE06 single point, 4 runs (44 atoms, cell with vacuum): from 1.8 min (4 k-points) to 3.6 min (6 k-points) on 16 vCPUs (Intel Xeon), summing to 10 min.", "Together these used 15 vCPU-hours.", "These runs were for 5 cuts of its faces together."]}}